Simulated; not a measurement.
{"formula": "CaPd2Sn2", "space_group": "P4/nmm", "property": "orbital make-up of the electronic states", "method": {"name": "r²SCAN, with Löwdin's projections of the states", "program": "our DFT code", "known_error": "In our tests on 61 crystals, our DFT code and VASP agreed within 0.05 eV on a centre and 1 point on a share nine times in ten, but another choice of orbitals often changes a share by 10 to 60% of itself, and typically moves a centre by 0.1 eV, or by 0.3 for an early metal's d and 0.7 for a metal's p."}, "notes": ["Our DFT code projects the states on free atoms' orbitals, made orthogonal by Löwdin's method, and our own script averages over energy, so counts and shares are approximate.", "A shell's centre is the mean energy of the middle 80% of its filled states, over all its element's atoms, and its marks are the means around their 10% and 90% points. Its count includes its share of the bonds, so a formally empty shell has one too.", "Energies are from the Fermi level, and states are counted down to −12 eV, or −17 for Sn 5s and Sn 5p. A shell may have gaps between its marks, so its centre is a mean and needn't be a level. Weight in a distant band can pull a mark far out, and the centre too.", "Densities of states are of both spins, and are converged to about 5%, except beside narrow peaks and in dips. Those at the Fermi level are averaged over about 0.1 eV, so beside a steep edge they take in its tail.", "The rest of the states lies in shells that aren't named, such as most elements' outer s, or in no orbital, as between the atoms. Most metals' empty p shells aren't projected on, so their neighbours' counts and shares take in part of that weight.", "The empty d shell of Ca is projected on for the shares, and not for the counts.", "The d shell of Ca is wide enough to take in part of the neighbours' states, so its weight at the Fermi level can be too high.", "These states are calculated without spin–orbit coupling, which would split Sn 5p."], "caution": "The crystal's structure or ground state is in some doubt; see the notes after the results.", "values": {"filled_shells": {"Pd 4d": {"electrons_per_atom": 9.4, "centre_eV": -3.39, "lower_mark_eV": -4.6, "upper_mark_eV": -2.0}, "Sn 5s": {"electrons_per_atom": 1.5, "centre_eV": -7.62, "lower_mark_eV": -9.5, "upper_mark_eV": -2.1}, "Sn 5p": {"electrons_per_atom": 3.0, "centre_eV": -2.93, "lower_mark_eV": -5.7, "upper_mark_eV": -0.4}}, "states_at_the_fermi_level_per_eV_per_atom": 0.43, "mean_states_per_eV_per_atom_in_ranges_from_the_fermi_level": {"−1.5 to 0 eV": 0.48, "−0.3 to 0 eV": 0.48, "0 to 0.3 eV": 0.41, "0 to 1.5 eV": 0.39}, "shares_at_the_fermi_level_percent": {"Sn 5p": 47, "Pd 4d": 22, "Ca 3d": 17, "Sn 5s": 5, "the rest": 9}, "states_at_the_fermi_level_per_eV_per_atom_of_its_element": {"Ca 3d": 0.37, "Pd 4d": 0.24, "Sn 5s": 0.053, "Sn 5p": 0.52}}, "structure": {"origin_choice": 2, "cell": {"a": 4.519, "c": 10.914}, "sites": [["Ca", "2c", 0.25, 0.25, 0.2436], ["Pd", "2a", 0.75, 0.25, 0], ["Pd", "2c", 0.25, 0.25, 0.6348], ["Sn", "2b", 0.75, 0.25, 0.5], ["Sn", "2c", 0.25, 0.25, 0.8739]], "relaxed_in": "r²SCAN", "starting_structure": "a calculated one from the Alexandria database"}, "ground_state": {"method": "r²SCAN", "program": "our DFT code", "energy_above_hull_meV_per_atom": 11, "magnetic_order": "none"}, "notes_on_the_results": {"notes": ["Within 1.5 eV of the Fermi level the density of states, per eV and atom and averaged over about 0.1 eV, is highest (0.57) at −0.70 eV. Within 1.5 eV of the Fermi level it is lowest (0.32) at +1.35 eV.", "The remaining notes are on the crystal's structure and ground state.", "The crystal's relaxation began in space group P2_1/m with 10 atoms in the primitive cell, and ended within 0.03 Å of the higher symmetry of space group P4/nmm.", "Learned potentials relaxed some other structures of this formula and put them higher, and DFT didn't calculate them, so one may still be lower."]}, "run_times": {"this_property": ["Our DFT code, r²SCAN single point with density of states, 2 runs (10 atoms, 256 k-points, 1,350-point k-mesh for the density of states): 35 to 54 s each on 16 vCPUs (AMD EPYC).", "Of these, the runs added for the analysis of the shells (methods run: r²SCAN) used 14 vCPU-minutes.", "Of these, the runs added for the analysis of the Fermi level (methods run: r²SCAN) used 9.3 vCPU-minutes.", "A calculation may also rest on runs that weren't added for it."]}}